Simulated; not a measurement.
{"formula": "Sr3Se2S", "space_group": "Immm", "property": "relaxed structure and formation energy", "method": {"name": "r²SCAN+rVV10", "program": "dft", "known_error": "On compounds with a large volume per atom in our tests, it missed measured formation enthalpies by 0.06 eV per atom and volumes by 1.7% on average. Its competing phases and elements may have used one too. Put on one zero, their energies agreed within 0.13 meV per atom in nine of ten, but about one magnetic run in fifty ended in another state."}, "notes": ["A learned potential took the relaxation's first steps, and DFT finished it. No distortion of lower symmetry was looked for, except any that an order of spins or orbitals brings, so the crystal may be unstable against one.", "The hull is built from a list of measured and predicted phases of these elements, in the same method. Most of those were relaxed by a learned potential and then loosely by DFT, which in a few left the potential's cell as it was.", "A label such as Sr1 counts that element's sites, in the structure's order.", "The formation energy is relative to fcc Sr (ferromagnetic in r²SCAN+rVV10, unlike the real metal; the moments lower that metal by about 8 meV per Sr atom), trigonal Se and orthorhombic S₈.", "The gap in r²SCAN+rVV10 is typically 20 to 30% too narrow, by our tests."], "caution": "Some of these results are doubtful; see the notes after them.", "structure": {"cell": {"a": 4.357, "b": 6.173, "c": 13.086}, "sites": [["Sr", "2a", 0, 0, 0], ["Sr", "4i", 0, 0, 0.3389], ["Se", "4j", 0.5, 0, 0.1677], ["S", "2d", 0.5, 0, 0.5]], "relaxed_in": "r²SCAN+rVV10", "before_relaxation": {"source": "a calculated one from the Alexandria database", "space_group": "Immm", "cell": {"a": 4.396, "b": 6.229, "c": 13.211}, "sites": [["Sr", "2a", 0, 0, 0], ["Sr", "4i", 0, 0, 0.3392], ["Se", "4j", 0.5, 0, 0.1676], ["S", "2d", 0.5, 0, 0.5]]}}, "values": {"formation_energy_eV_per_atom": -2.415, "energy_above_hull_meV_per_atom": 7, "cohesive_energy_eV_per_atom": 4.8, "band_gap_eV": 2.63, "gap_is_direct": false, "least_direct_gap_eV": 3.08, "density_g_per_cm3": 4.27, "volume_Å3_per_atom": 29.33, "magnetic_order": "none", "dimensions_of_bonding": 3, "is_polar": false, "nearest_neighbours_Å": {"Sr–S": 3.03, "Sr–Se": 3.09}, "neighbours": {"Sr1": "2 S at 3.09 Å and 4 Se at 3.09 Å [SrS₂Se₄ octahedron]", "Sr2": "2 S at 3.03 Å and 4 Se (2 at 3.09 and 2 at 3.12 Å) [SrS₂Se₄ octahedron]", "Se": "6 Sr (4 at 3.09 and 2 at 3.12 Å)", "S": "6 Sr (4 at 3.03 and 2 at 3.09 Å)"}, "lowest_mixture_of_other_formulas": [{"formula": "SrSe", "space_group": "Fm-3m", "share_of_atoms": 0.667, "formation_energy_eV_per_atom": -2.388, "structure_is_from": "the Materials Project"}, {"formula": "SrS", "space_group": "Fm-3m", "share_of_atoms": 0.333, "formation_energy_eV_per_atom": -2.489, "structure_is_from": "the Materials Project"}], "energy_above_that_mixture_meV_per_atom": 7}, "notes_on_the_results": {"notes": ["Through its 4 Se and 2 S, each Sr shares edges with 12 Sr, and corners with 6 Sr (Sr–S/Se–Sr 177 to 180°).", "Another structure of this formula, one from OQMD in space group P-3m1, lies 2 meV per atom below the crystal, which counts as a tie, and has nearly the same volume.", "No moments survive from a start with parallel spins.", "The band gap is indirect, from Γ to the zone-boundary point k = (0.5, 0, 0.5). The least direct gap lies at the zone-boundary point k = (0, 0, 1). Here k is in the reciprocal axes of the conventional cell."]}, "run_times": {"relaxation_and_ground_state": ["The learned potential PET-MAD, first guess at the structure, which DFT may not use (6 atoms): 13 s on 4 vCPUs (Intel Xeon).", "r²SCAN+rVV10 single point, 2 runs (6 atoms): 11 s (48 k-points, spin-polarised) and 12 s (240 k-points) on 4 vCPUs (AMD EPYC).", "r²SCAN+rVV10 relaxation (6 atoms, 48 k-points, 5 steps): 12 s on 4 vCPUs (AMD EPYC).", "r²SCAN+rVV10 single point with band energies, 3 runs (6 atoms, 48 k-points): from 8 s (bands at 31 k-points) to 18 s (bands at 78 k-points) on 4 vCPUs (AMD EPYC), summing to 37 s.", "Together these used 5.7 vCPU-minutes."]}}